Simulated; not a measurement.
{"formula": "Cs2MgHf2Te6", "space_group": "C2/m", "property": "orbital make-up of the electronic states", "method": {"name": "r²SCAN+rVV10, with Löwdin's projections of the states", "program": "our DFT code", "known_error": "In our tests on 61 crystals, our DFT code and VASP agreed within 0.05 eV on a centre and 1 point on a share nine times in ten, but another choice of orbitals often changes a share by 10 to 60% of itself, and typically moves a centre by 0.1 eV, or by 0.3 for an early metal's d and 0.7 for a metal's p."}, "notes": ["Our DFT code projects the states on free atoms' orbitals, made orthogonal by Löwdin's method, and our own script averages over energy, so counts and shares are approximate.", "A shell's centre is the mean energy of the middle 80% of its filled states, over all its element's atoms, and its marks are the means around their 10% and 90% points. Its count includes its share of the bonds, so a formally empty shell has one too.", "Energies are from the valence-band top, and states are counted down to −17 eV. A shell may have gaps between its marks, so its centre is a mean and needn't be a level. Weight in a distant band can pull a mark far out, and the centre too.", "The shares of the highest filled and the lowest empty state are means over any states that are degenerate with them. Those within 0.3 eV can differ, since a flatter band nearby can outweigh that state.", "The rest of the states lies in shells that aren't named, such as most elements' outer s, or in no orbital, as between the atoms. Most metals' empty p shells aren't projected on, so their neighbours' counts and shares take in part of that weight.", "The empty d shell of Cs isn't projected on, so the other atoms' shares take in part of that weight.", "These states are calculated without spin–orbit coupling, which would split Cs 5p, Hf 5d and Te 5p.", "The remaining notes are on the crystal's structure and ground state.", "Without spin–orbit coupling, a narrow gap in r²SCAN+rVV10 of a compound of Sb, Te, Hg or Tl can be too wide as well as too narrow.", "With spin–orbit coupling a gap in r²SCAN+rVV10 is usually too narrow, so it needn't be nearer the real one than the gap without."], "values": {"filled_shells": {"Cs 5p": {"electrons_per_atom": 6.0, "centre_eV": -9.29, "lower_mark_eV": -9.8, "upper_mark_eV": -9.1}, "Hf 5d": {"electrons_per_atom": 2.7, "centre_eV": null, "lower_mark_eV": null, "upper_mark_eV": -1.5}, "Te 5s": {"electrons_per_atom": 1.8, "centre_eV": -10.81, "lower_mark_eV": -11.4, "upper_mark_eV": -8.8}, "Te 5p": {"electrons_per_atom": 4.8, "centre_eV": -2.28, "lower_mark_eV": -3.9, "upper_mark_eV": -0.9}}, "shares_within_0.3_eV_of_the_valence_band_top_percent": {"Te 5p": 94, "Hf 5d": 4, "the rest": 2}, "shares_within_0.3_eV_of_the_conduction_band_bottom_percent": {"Hf 5d": 70, "Te 5p": 13, "Te 5s": 1, "the rest": 16}, "shares_of_the_highest_filled_state_percent": {"Te 5p": 98, "the rest": 2}, "shares_of_the_lowest_empty_state_percent": {"Hf 5d": 69, "Te 5p": 12, "Te 5s": 1, "the rest": 18}}, "structure": {"cell": {"a": 7.256, "b": 12.535, "c": 9.327, "beta": 104.55}, "sites": [["Cs", "4g", 0, 0.1644, 0], ["Mg", "2c", 0, 0, 0.5], ["Hf", "4h", 0, 0.3327, 0.5], ["Te", "4i", 0.2876, 0, 0.3161], ["Te", "8j", 0.2302, 0.169, 0.6817]], "relaxed_in": "r²SCAN+rVV10", "starting_structure": "a calculated one from the Alexandria database"}, "ground_state": {"method": "r²SCAN+rVV10", "program": "our DFT code", "energy_above_hull_meV_per_atom": 23, "magnetic_order": "none"}, "notes_on_the_results": {"notes": ["Part of Hf 5d lies far down, among the s bands, which pull its lower mark down to −8.6 eV, and can pull its centre too, which comes out at −3.01 eV, so neither is given as a value.", "The highest energy at which Cs 5p holds most of the states is −9.01 eV, and the next band begins 4.35 eV above that."]}, "run_times": {"this_property": ["Our DFT code, r²SCAN+rVV10 single point with density of states (11 atoms, 100 k-points, 486-point k-mesh for the density of states): 25 s on 16 vCPUs (AMD EPYC)."]}}